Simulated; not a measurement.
{"formula": "MnZrO3", "space_group": "R-3", "property": "band gap", "method": {"name": "HSE06, without phonons or spin–orbit coupling", "program": "dft"}, "notes": ["HSE06's band edges were sought on its k-mesh, at points where the ground state's bands lie at or near their edges, and where its own levels pointed to a narrower gap. So a place that symmetry doesn't fix is usually taken from those bands, and is only rough.", "Excitations within a partly filled d shell can absorb light far below this gap.", "Coordinates of k are in the reciprocal axes of the conventional cell.", "The remaining notes are on the crystal's structure and ground state.", "r²SCAN+U can choose the wrong magnetic order, or give one to a crystal that really has none."], "caution": "The crystal's structure or ground state is in some doubt; see the notes after the results.", "structure": {"cell": {"a": 5.44, "c": 14.436}, "sites": [["Mn", "6c", 0, 0, 0.14], ["Zr", "6c", 0, 0, 0.3551], ["O", "18f", 0.0142, 0.3064, 0.2534]], "relaxed_in": "r²SCAN+U (U = 1.7 eV on Mn)", "starting_structure": "a calculated one from the Materials Project"}, "values": {"band_gap_eV": 4.6, "gap_type": "indirect", "valence_top_at": "near k = (0.34, 0.04, 0.64)", "conduction_bottom_at": "near k = (0.11, 0.39, 0.56)", "least_direct_gap_eV": 4.68, "least_direct_gap_at": "near k = (0.17, 0.33, 0.33)", "sizes_of_the_largest_moments_within_atomic_spheres_μB": {"Mn": 4.24}}, "ground_state": {"method": "r²SCAN+U", "program": "dft", "energy_above_hull_meV_per_atom": 40, "band_gap_eV": 3.63, "magnetic_order": "antiferromagnetic"}, "notes_on_the_results": {"notes": ["The remaining notes are on the crystal's structure and ground state.", "Another structure of this formula, one from the Materials Project in space group R3c, lies 12 meV per atom below the crystal."], "on_the_method": {"known_error": "We have no test on such salts of divalent manganese, and in our tests on ten ionic halides without moments, to which it gave 4 to 6 eV, HSE06 was 1.1 to 2.6 eV narrower than the measured band gap."}}, "run_times": {"this_property": ["HSE06 single point with band energies (10 atoms, 50 k-points, bands at 5 k-points, spin-polarised): 27 s on 16 vCPUs (AMD EPYC)."]}}